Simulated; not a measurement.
{"formula": "Mg5Ga2Sn2", "space_group": "Cmce", "property": "optical response and colour of a metal", "method": {"name": "r²SCAN", "program": "dft", "known_error": "In our tests on 21 metals, its reflectance near 633 nm missed the measured one by 4 percentage points in the median, but by 19 to 28 in copper, TiN and AuAl₂, and in an earlier test by 38 in VN."}, "notes": ["The spectrum is that of independent particles, without local fields or spin–orbit coupling. The free electrons' damping isn't calculated, but taken as 0.1 eV. The transitions between bands are smeared by 0.1 eV, and their lifetimes, which would smooth peaks and dips, are left out.", "A reflectance is a flat surface's at normal incidence, and the colour is that of its mirror reflection in daylight. They and ε are means over polarisations. The film is free-standing and has that mean ε, and the sunlight is AM1.5G. The sphere is far smaller than the wavelength, and a value for a range is a mean over photon energy.", "The lowest plasmon is taken as the first energy at which ε₁ rises through zero with an ε₂ under 2, or under 5 if that zero is sharp. The strongest peak of energy loss can lie far higher. Over 8 eV ε₁ often grazes zero, so the plasmon can be many eV wide, and another zero could have counted. Its energy hasn't been tested against measurement."], "structure": {"cell": {"a": 16.56, "b": 6.9, "c": 6.911}, "sites": [["Mg", "4a", 0, 0, 0], ["Mg", "16g", 0.1215, 0.1721, 0.3277], ["Ga", "8f", 0, 0.1287, 0.6308], ["Sn", "8d", 0.2292, 0, 0]], "relaxed_in": "r²SCAN", "starting_structure": "a calculated one from the Alexandria database"}, "values": {"unscreened_plasma_energy_of_free_electrons_eV": 4.88, "least_unscreened_plasma_energy_over_polarisations_eV": 3.26, "polarisation_of_plasmon_and_onset": "along b", "lowest_plasmon_eV": 12.85, "interband_onset_eV": null, "reflectance_percent": {"450 nm": 73, "550 nm": 75, "633 nm": 77, "650 nm": 77}, "permittivity_at_633_nm": {"ε1": -22, "ε2": 24}, "interband_ε2": {"0.5 eV": 102, "0.75 eV": 66, "1 eV": 59, "1.25 eV": 47, "1.5 eV": 48, "2 eV": 23, "3 eV": 12, "5 eV": 2.9}, "plasmonic_quality_−ε1/ε2_at_633_nm": 0.93, "colour_CIELAB": {"L*": 90, "a*": 0, "b*": 2, "C*": 2}, "sunlight_absorbed_by_an_opaque_piece_percent": 24, "daylight_through_a_10_nm_film_percent": 17, "width_of_hyperbolic_range_eV": 0.0, "absorption_of_a_small_sphere_in_water_um2_per_um3": {"400 to 700 nm": 9.9, "700 to 1350 nm": 2.2}, "mean_interband_ε2_from_800_to_2500_nm": 61}, "ground_state": {"method": "r²SCAN", "program": "dft", "energy_above_hull_meV_per_atom": 114, "magnetic_order": "none"}, "notes_on_the_results": {"notes": ["The free electrons' plasma energy is 4.88 eV (3.3 along a, 5.5 along b and 5.5 along c). The plasmon is given for light polarised along b, where the crystal conducts best. With the transitions between bands, the lowest plasmon lies at 12.85 eV, where that polarisation's ε₁ rises through zero and ε₂, with the free electrons' part, is 0.15.", "For light polarised along b, the ε₂ of the transitions between bands is already over 1 at 0.3 eV, the lowest energy that is looked at, so no onset is given. A clear window, in which it stays under 1 just above the plasmon, is looked for only where the plasmon lies under 5 eV.", "At 633 nm, by axis, ε is −11 + 33i along a, −27 + 18i along b and −29 + 20i along c. Depending on the polarisation, it reflects 68% along a, 82% along b and 82% along c, a contrast of 14 points.", "The absorption of a small sphere of it in water has no strong, clear peak between 0.5 and 5 eV, but rises to 98 μm² per μm³ by 5 eV. The sphere's plasmon needs ε₁ near −3.5 and a small ε₂.", "From 0.63 eV to 1.51 eV, ε₁ is negative for one polarisation and positive for another. But to count as hyperbolic it has to be larger in size than ε₂ in both, and no such range is 0.05 eV wide. Within that stretch it comes nearest at 0.83 eV, where ε is 22 + 43i along a, −55 + 77i along b and −62 + 82i along c."]}, "run_times": {"this_property": ["r²SCAN single point with independent-particle optics (18 atoms, 160 k-points, 80-point k-mesh for the optics, 218 bands, k·p interpolation between the k-points): 68 s on 16 vCPUs (Intel Xeon)."]}}